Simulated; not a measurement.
{"formula": "MnScWO6", "space_group": "P4_2nm", "property": "refractive index and optical absorption", "method": {"name": "r²SCAN+U by independent particles, moved to HSE06's gap, without excitons, local fields, phonons or spin–orbit coupling", "program": "dft", "known_error": "We have no test on magnets, and in our tests on 54 other crystals with direct gaps over 1.2 eV, it missed the refractive index measured below the gap by 3% on average."}, "notes": ["The onsets share the error of HSE06's gap. In our tests on 44 magnetic insulators of 3d metals, HSE06 missed the measured gap, mostly an edge of absorption, by 0.7 eV on average, and was usually too wide.", "The remaining notes are on the crystal's structure and ground state.", "In our tests on oxides, the gap in r²SCAN with a U missed measured ones by 0.5 eV on average, and was about as often too wide as too narrow.", "r²SCAN+U can choose the wrong magnetic order, or give one to a crystal that really has none."], "caution": "Some of these results are doubtful; see the notes after them.", "values": {"refractive_index_at_long_wavelengths": 2.26, "electronic_permittivity": 5.09, "refractive_index_at_589_nm": 2.36, "refractive_index_at_589_nm_by_polarisation": {"across c": 2.29, "along c": 2.48}, "birefringence_at_long_wavelengths": 0.179, "birefringence_at_589_nm": 0.195, "abbe_number": 14, "onset_of_direct_absorption_at_1_per_μm_eV": 2.82, "onset_above_band_gap_eV": 0.03, "onset_of_direct_absorption_at_10_per_μm_eV": 2.92, "direct_absorption_at_589_nm_per_μm": 0, "efficiency_of_an_ideal_solar_cell_0.5_μm_thick_by_direct_absorption_percent": 4.2}, "structure": {"cell": {"a": 4.743, "c": 9.043}, "sites": [["Mn", "2a", 0, 0, 0], ["Sc", "2a", 0, 0, 0.3311], ["W", "2a", 0, 0, 0.6645], ["O", "4c", 0.1841, 0.1841, 0.834], ["O", "4c", 0.1902, 0.1902, 0.5172], ["O", "4c", 0.2065, 0.2065, 0.1619]], "relaxed_in": "r²SCAN+U (U = 1.7 eV on Mn and 3 eV on W)", "starting_structure": "a calculated one from the Alexandria database"}, "ground_state": {"method": "r²SCAN+U", "program": "dft", "energy_above_hull_meV_per_atom": 34, "magnetic_order": "antiferromagnetic"}, "notes_on_the_results": {"notes": ["Every transition is moved up by 1.41 eV, which makes the least direct gap 2.79 eV, as in HSE06. That is also its band gap.", "The transition across r²SCAN+U's least direct gap is forbidden or nearly so: its Kane energy 2|p|²/m is under 0.01 eV. The first transition at that point whose mean Kane energy is 1 eV or more lies 2.96 eV higher.", "The polarisations' onsets lie close together: their spread, from where one reaches 1 per μm to where all do, is 0.01 eV.", "Up to 10 eV, the mean ε₂, smoothed, has peaks of 0.82 at 2.9 eV, 4.6 at 4.4 eV and 8.1 at 6.0 eV.", "Sunlight (AM1.5G) offers 3.2 mA/cm² above the band gap of 2.79 eV, of which a film 500 nm thick on a mirror, with no reflection at its front, absorbs 1.8. With only the radiative loss of a perfect absorber with that gap, a film's efficiency would be 4.2%. That is as uncertain as the absorption near the edge.", "The shift exceeds the gap that it corrects, so the strength of the absorption near the edge is uncertain. Where that absorption is strong, the index is uncertain too, even at long wavelengths. In a magnet one shift for all transitions is crude, and those within an ion's own shell, which colour many such crystals, are missing. If p, d or f levels of W form a band edge, spin–orbit coupling mixes them, which can brighten a weak or forbidden transition, though not one that parity forbids.", "The order of its spins splits polarisations that the given structure makes alike, so the spread of the onsets is unsure, and the birefringence may owe something to that order."]}, "run_times": {"this_property": ["HSE06 single point with band energies (36 atoms, 45 k-points, bands at 10 k-points, spin-polarised): 3.2 min on 32 vCPUs (AMD EPYC).", "r²SCAN+U single point with independent-particle optics, 2 runs (36 atoms, 96 k-points, spin-polarised): 2.4 min (1 k-point for the optics, 105 empty bands) and 54 min (154 empty bands) on 16 vCPUs (AMD EPYC).", "Together these used 17 vCPU-hours."]}}